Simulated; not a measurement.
{"formula": "Ni3Rh3Ga", "space_group": "R-3", "property": "Bader charges", "method": {"name": "r²SCAN, with Bader's analysis of the density", "program": "our DFT code", "known_error": "In our tests on over 100 crystals, our DFT code's and VASP's mean charges of an element differed by 0.01 e in the median, and by about 0.3 e at most, in perchlorates, where our DFT code's match a calculation with all the electrons."}, "notes": ["A Bader charge is not an oxidation state: in a salt it's usually smaller, and in an alloy it also counts how the atoms share the space.", "Our own script averages the atoms' charges, and gives any maximum of the density on a bond between two like atoms of a non-metal or metalloid to those atoms.", "Electrons between the atoms, as in an electride, count as an atom's unless the density has a maximum there.", "The remaining notes are on the crystal's structure and ground state.", "r²SCAN can give a metal moments that are too large, or that the real one lacks, and can choose the wrong order."], "structure": {"cell": {"a": 6.871, "c": 12.868}, "sites": [["Ni", "18f", 0.0418, 0.2285, 0.4194], ["Rh", "18f", 0.0466, 0.2483, 0.918], ["Ga", "6c", 0, 0, 0.2516]], "relaxed_in": "r²SCAN", "starting_structure": "a calculated one from the Alexandria database"}, "values": {"mean_charges_e": {"Ni": 0.1, "Rh": -0.28, "Ga": 0.55}, "mean_basin_volumes_Å3": {"Ni": 10.8, "Rh": 14.7, "Ga": 11.2}}, "ground_state": {"method": "r²SCAN", "program": "our DFT code", "energy_above_hull_meV_per_atom": 95, "magnetic_order": "ferromagnetic"}, "run_times": {"this_property": ["Our DFT code, r²SCAN single point with Bader charges (14 atoms, 588 k-points, spin-polarised): 81 s on 16 vCPUs (Intel Xeon)."]}}